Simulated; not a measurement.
{"material": "amorphous Si₆₀B₂₉Sr₁₁ oxide", "family": "silicate glasses and oxynitrides", "design": {"base": "Si", "second": "B", "second_percent": 29, "third": "Sr", "third_percent": 11, "fourth": null, "fourth_percent": 0, "nitrogen": 0}, "nominal_atomic_percent": {"B": 10.56, "O": 63.57, "Si": 21.86, "Sr": 4.01}, "method": "One cell of this glass, which learned potentials quenched from the melt and DFT then relaxed. One cell's values scatter about the glass's. Springs kept the hot anions from pairing. So fast a quench leaves more disorder than a real glass has, and the composition may really crystallise or unmix. VASP then calculated the cells in r²SCAN+rVV10 at one k-point, without spin. A cell counts as relaxed if no force is over 0.15 eV/Å. A learned potential proposes how the ions follow a strain or a field, and directions in which it slides are pinned. That can leave one cell's modulus a fifth too high. The moduli are Voigt's averages, an upper bound. Neighbours are counted within 1.32 times the cation's usual distance to its three nearest anions, and their means are over the cations. The mean bond length averages each kind of bond's median. The formation energy is from the elements' crystals and molecules, whose runs had their own cutoff and k-meshes, with no correction. The electrons' responses are plain r²SCAN's. The spectrum is of independent electrons on a finer mesh, with the empty bands raised by HSE06's shift. Tauc's line is fitted where α is 30,000 to 200,000 per cm, and no gap is given where it ends well below the cells' lowest transitions. The index is at 633 nm, from ε∞ in a finite field, with that spectrum's dispersion.", "check_against_measurements": {"summary": "Against measurements on dense films and bulk glasses of oxides and oxynitrides, this method's mean error, and its root-mean-square error in a change, were: density 1% low and 5% (45 cases); Young's modulus 18% low and 21% (29 cases); index 1% high and 3% (34 cases); dielectric constant κ 3% low and 37% (76 cases); Tauc gap 13% low and 23% (31 cases, and 1 with no value). Over amorphous materials of all sorts, they were 1% high and 2% for 50 bond lengths, and 1% high and 13% for 53 coordination numbers. No formation energy or thermal conductivity was compared.", "properties": {"density": {"bar": "met", "least_change_taken_as_resolved": "12%"}, "Young's modulus": {"bar": "missed, with an error in a change of 21% (23% among films), against a bar of 11% and 64% for predicting no change", "least_change_taken_as_resolved": "26%"}, "refractive index": {"bar": "missed, with an error in a change of 4.1% among films, against a bar of 3.5% and 19% for predicting no change", "least_change_taken_as_resolved": "7%"}, "dielectric constant κ": {"bar": "missed, with an error in a change of 37% (45% among films), against a bar of 15% and 90% for predicting no change", "least_change_taken_as_resolved": "45%"}, "Tauc gap": {"bar": "missed, with an error in a change of 23%, against a bar of 9% and 39% for predicting no change", "least_change_taken_as_resolved": "26%"}, "mean bond length": {"bar": "missed, with an error in a change of 2.7% among films, against a bar of 2% and 22% for predicting no change", "least_change_taken_as_resolved": "4%"}, "mean coordination number": {"bar": "missed, with an error in a change of 13% (15% among films), against a bar of 10% and 69% for predicting no change", "least_change_taken_as_resolved": "17%"}}}, "atoms_in_the_cell": {"B": 10, "O": 61, "Si": 21, "Sr": 4}, "density_g_per_cm3": 2.444, "youngs_modulus_gpa": 45.212, "mean_coordination": 4.0, "mean_bond_length_angstrom": 1.733, "formation_energy_ev_per_atom": -2.877, "static_dielectric_constant": 4.609, "refractive_index": 1.502, "tauc_gap_ev": 6.899, "bulk_modulus_gpa": 32.966, "shear_modulus_gpa": 17.78, "electronic_dielectric_constant": 2.229, "hse06_gap_between_levels_at_gamma_ev": 5.624, "failures": [], "structure_from_the_learned_potential": {"cubic_cell_side_angstrom": 11.146, "positions_angstrom": {"B": [[10.431, 7.719, 6.502], [5.902, 2.8, 2.177], [1.436, 8.396, 0.939], [11.113, 4.664, 4.826], [4.113, 10.072, 9.021], [6.247, 10.143, 0.313], [0.842, 8.113, 4.477], [7.574, 8.082, 0.636], [4.603, 6.768, 6.107], [1.995, 4.404, 3.181]], "O": [[0.439, 7.651, 5.666], [3.492, 6.714, 8.919], [6.294, 4.828, 7.571], [7.161, 8.597, 6.134], [6.427, 3.247, 0.953], [1.096, 4.256, 4.19], [7.273, 9.284, 11.136], [5.622, 4.942, 10.134], [0.739, 0.005, 2.574], [7.915, 6.867, 4.219], [6.249, 0.224, 10.826], [4.175, 0.267, 9.161], [5.386, 9.811, 1.32], [3.149, 9.272, 8.499], [9.846, 9.818, 1.584], [3.658, 4.076, 8.67], [0.698, 0.25, 11.011], [5.209, 9.267, 9.273], [9.151, 2.259, 4.247], [9.626, 10.854, 3.998], [4.205, 7.646, 2.427], [2.15, 9.56, 1.088], [5.46, 6.745, 5.073], [0.039, 8.784, 3.597], [1.616, 0.102, 7.077], [8.853, 7.639, 0.524], [2.825, 5.498, 3.142], [9.466, 6.732, 6.347], [2.799, 1.058, 1.267], [6.728, 2.539, 3.239], [0.967, 2.652, 7.665], [8.775, 3.505, 10.563], [4.591, 2.597, 2.348], [8.536, 4.158, 2.202], [6.752, 0.527, 8.227], [1.571, 5.282, 7.748], [6.211, 8.804, 3.631], [2.118, 3.403, 2.26], [4.444, 7.969, 6.813], [6.025, 7.161, 8.711], [10.54, 4.509, 8.818], [8.115, 0.474, 5.998], [8.085, 5.651, 9.295], [1.779, 7.254, 1.582], [0.333, 8.3, 0.116], [10.741, 1.235, 5.862], [8.396, 3.376, 7.95], [5.535, 2.437, 9.55], [3.863, 5.685, 6.507], [5.335, 0.158, 6.017], [3.615, 3.332, 0.031], [8.01, 4.621, 5.598], [10.14, 5.371, 4.175], [10.888, 4.358, 6.138], [6.612, 7.473, 1.371], [2.196, 7.925, 4.136], [6.541, 2.5, 6.351], [8.601, 1.911, 1.514], [10.536, 0.663, 8.409], [9.634, 9.63, 10.067], [10.337, 8.619, 7.45]], "Si": [[5.688, 0.856, 9.424], [9.4, 0.874, 5.103], [7.305, 3.821, 6.803], [4.504, 7.934, 8.472], [3.255, 2.598, 1.432], [5.577, 8.431, 2.209], [8.988, 4.308, 9.124], [6.613, 0.876, 6.552], [8.877, 5.906, 5.078], [8.328, 2.701, 2.993], [1.577, 11.134, 1.141], [0.414, 1.138, 7.281], [3.15, 5.434, 7.956], [6.731, 7.826, 4.855], [9.944, 8.848, 0.257], [10.641, 10.174, 2.961], [0.434, 4.153, 7.583], [4.584, 3.689, 9.933], [8.058, 3.361, 0.844], [6.476, 5.652, 8.95], [2.774, 7.079, 2.846]], "Sr": [[0.723, 9.78, 8.926], [9.634, 0.843, 10.526], [8.019, 9.071, 8.207], [3.348, 10.164, 5.933]]}}, "structure_relaxed_by_dft": {"cubic_cell_side_angstrom": 11.121, "positions_angstrom": {"B": [[10.366, 7.679, 6.485], [5.895, 2.754, 2.204], [1.425, 8.326, 0.947], [11.071, 4.641, 4.815], [4.087, 10.097, 9.024], [6.209, 10.13, 0.299], [0.831, 8.052, 4.469], [7.546, 8.067, 0.619], [4.597, 6.796, 6.116], [1.982, 4.329, 3.167]], "O": [[0.389, 7.583, 5.642], [3.487, 6.727, 8.94], [6.27, 4.871, 7.564], [7.151, 8.635, 6.089], [6.4, 3.195, 0.963], [1.061, 4.226, 4.157], [7.265, 9.293, 0.006], [5.624, 4.96, 10.143], [0.734, 0.011, 2.544], [7.888, 6.881, 4.184], [6.216, 0.249, 10.807], [4.167, 0.319, 9.116], [5.32, 9.77, 1.275], [3.138, 9.275, 8.499], [9.822, 9.77, 1.588], [3.651, 4.098, 8.685], [0.732, 0.192, 10.956], [5.181, 9.289, 9.317], [9.194, 2.296, 4.233], [9.614, 10.854, 3.988], [4.182, 7.589, 2.419], [2.147, 9.484, 1.119], [5.437, 6.776, 5.066], [0.069, 8.783, 3.601], [1.644, 0.097, 7.066], [8.823, 7.608, 0.502], [2.837, 5.405, 3.106], [9.391, 6.693, 6.346], [2.833, 0.994, 1.249], [6.744, 2.515, 3.257], [1.014, 2.659, 7.645], [8.714, 3.471, 10.511], [4.585, 2.535, 2.382], [8.511, 4.159, 2.175], [6.755, 0.542, 8.209], [1.561, 5.301, 7.75], [6.179, 8.802, 3.583], [2.098, 3.311, 2.257], [4.453, 7.993, 6.835], [6.02, 7.192, 8.736], [10.523, 4.471, 8.813], [8.133, 0.542, 5.994], [8.083, 5.658, 9.284], [1.756, 7.173, 1.581], [0.326, 8.257, 0.115], [10.769, 1.247, 5.843], [8.366, 3.405, 7.895], [5.561, 2.472, 9.511], [3.85, 5.716, 6.519], [5.371, 0.131, 5.992], [3.639, 3.302, 0.056], [7.93, 4.612, 5.536], [10.092, 5.353, 4.168], [10.863, 4.351, 6.136], [6.57, 7.446, 1.33], [2.176, 7.812, 4.13], [6.472, 2.515, 6.353], [8.609, 1.9, 1.511], [10.531, 0.681, 8.388], [9.615, 9.615, 10.038], [10.282, 8.603, 7.415]], "Si": [[5.688, 0.886, 9.4], [9.42, 0.908, 5.091], [7.245, 3.841, 6.775], [4.494, 7.956, 8.499], [3.267, 2.539, 1.442], [5.533, 8.399, 2.172], [8.963, 4.301, 9.094], [6.619, 0.894, 6.539], [8.819, 5.893, 5.05], [8.34, 2.706, 2.988], [1.596, 11.064, 1.126], [0.453, 1.146, 7.269], [3.139, 5.453, 7.968], [6.711, 7.849, 4.82], [9.917, 8.816, 0.248], [10.619, 10.152, 2.955], [0.445, 4.15, 7.573], [4.595, 3.701, 9.936], [8.027, 3.337, 0.83], [6.472, 5.678, 8.955], [2.766, 6.987, 2.835]], "Sr": [[0.709, 9.736, 8.882], [9.654, 0.845, 10.514], [7.996, 9.092, 8.174], [3.379, 10.172, 5.896]]}}, "run_times": ["melt and quench on the learned potential PET-MAD-S 1.6 (with VASP's single points, to correct its pressure), 6 runs (96 to 104 atoms): 6,778 to 15,540 s each on 4 vCPUs (AMD EPYC).", "r²SCAN+rVV10 relaxation in VASP, 6 runs (96 to 104 atoms): 250 to 1,579 s each on 16 vCPUs (AMD EPYC, Intel Xeon).", "r²SCAN response to a field in VASP, 4 runs (96 to 104 atoms): 761 to 1,957 s each on 16 vCPUs (AMD EPYC, Intel Xeon).", "r²SCAN response to a field in VASP (again, by damped steps, as the Born charges had missed their sum rule), 3 runs (96 to 99 atoms): 1,104 to 2,058 s each on 16 vCPUs (AMD EPYC, Intel Xeon).", "r²SCAN+rVV10 force constants in VASP, 4 runs (96 to 104 atoms): 449 to 622 s each on 16 vCPUs (AMD EPYC, Intel Xeon).", "r²SCAN+rVV10 elastic constants in VASP, 6 runs (96 to 104 atoms): 616 to 1,797 s each on 16 vCPUs (AMD EPYC, Intel Xeon).", "HSE06 levels in VASP, 4 runs (96 to 104 atoms): 88 to 284 s each on 16 vCPUs (AMD EPYC, Intel Xeon).", "r²SCAN optical spectrum in VASP, 4 runs (96 to 104 atoms): 448 to 864 s each on 16 vCPUs (AMD EPYC, Intel Xeon)."]}